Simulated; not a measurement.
{"formula": "Ca2FeRh2", "space_group": "Immm", "property": "plasma frequency and Fermi velocity", "method": {"name": "r²SCAN", "program": "The DFT code and BoltzTraP2 26.3.1", "known_error": "In our tests on 28 metals, its plasma frequencies missed the measured ones by 13% in the median and were mostly too high, most of all in the magnets Fe and FeSn, at 1.7 and 2.6 times the measured."}, "notes": ["BoltzTraP2 interpolated the bands from 826 irreducible k-points. The sums over the Fermi surface are at 300 K, without spin–orbit coupling. The plasma frequency is Drude's, unscreened. All electrons are taken to have one mean free path λ, which isn't calculated. Correlations that make electrons heavier are left out.", "These are the figures of the magnetic order that is given, and can change much with that order.", "The remaining notes are on the crystal's structure and ground state.", "r²SCAN puts the magnetic metals Cr, Fe and Co too low in energy beside many of their compounds, so one that has been made can seem unstable, most of all where that element is among its competing phases.", "A non-collinear magnetic order, of which none was calculated, may be lower.", "r²SCAN can give a metal moments that are too large, or that the real one lacks, and can choose the wrong order."], "structure": {"cell": {"a": 3.983, "b": 5.611, "c": 8.927}, "sites": [["Ca", "4i", 0, 0, 0.2932], ["Fe", "2b", 0, 0.5, 0.5], ["Rh", "4g", 0, 0.2633, 0]], "relaxed_in": "r²SCAN", "starting_structure": "a calculated one from the Alexandria database"}, "values": {"plasma_frequency_eV": 3.47, "rms_fermi_velocity_1e5_m_per_s": 4.69, "resistivity_times_mean_free_path_1e-16_ohm_m2": 20.5, "lowest_plasma_frequency_eV": 2.95, "highest_plasma_frequency_eV": 3.73, "resistivity_times_mean_free_path_along_best_axis_1e-16_ohm_m2": 16.9, "resistivity_times_mean_free_path_along_worst_axis_1e-16_ohm_m2": 30.0}, "ground_state": {"method": "r²SCAN", "program": "dft", "energy_above_hull_meV_per_atom": 19, "magnetic_order": "antiferromagnetic"}, "notes_on_the_results": {"notes": ["The plasma frequency is 3.73 eV along a, 3.66 along b and 2.95 along c, with a root mean square of 3.47. On their own k-mesh, these sums have 0.42 states per eV and atom at the Fermi level.", "The resistivity times λ is 16.9 × 10⁻¹⁶ Ω m² along a, 18.5 along b and 30.0 along c, with a harmonic mean of 20.5."]}, "run_times": {"this_property": ["r²SCAN single point with band energies, 6 runs (10 atoms, 480 k-points, spin-polarised): from 28 s (bands at 114 k-points) to 46 s (bands at 320 k-points) on 16 vCPUs (AMD EPYC), summing to 3.9 min.", "BoltzTraP2, band interpolation and Boltzmann transport, 3 runs (10 atoms, 12 bands): from 5 s (114 irreducible k-points) to 7 s (826 irreducible k-points) on 4 vCPUs (AMD EPYC), summing to 17 s.", "Together these used 63 vCPU-minutes."]}}